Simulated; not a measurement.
{"formula": "C10H26Cl2N6NiO8", "space_group": "P-1", "property": "orbital make-up of the electronic states", "method": {"name": "r²SCAN+rVV10, with Löwdin's projections of the states", "program": "our DFT code", "known_error": "In our tests on 61 crystals, our DFT code and VASP agreed within 0.05 eV on a centre and 1 point on a share nine times in ten, but another choice of orbitals often changes a share by 10 to 60% of itself, and typically moves a centre by 0.1 eV, or by 0.3 for an early metal's d and 0.7 for a metal's p."}, "notes": ["Our DFT code projects the states on free atoms' orbitals, made orthogonal by Löwdin's method, and our own script averages over energy, so counts and shares are approximate.", "A shell's centre is the mean energy of the middle 80% of its filled states, over all its element's atoms, and its marks are the means around their 10% and 90% points. Its count includes its share of the bonds, so a formally empty shell has one too.", "What a shell has below the lowest energy that is counted, as in the 2s bands of N, O and F, is left out, so its count can be short.", "Energies are from the valence-band top, and states are counted down to −12 eV. A shell may have gaps between its marks, so its centre is a mean and needn't be a level. Weight in a distant band can pull a mark far out, and the centre too.", "The shares of the highest filled and the lowest empty state are means over any states that are degenerate with them. Those within 0.3 eV can differ, since a flatter band nearby can outweigh that state.", "The rest of the states lies in shells that aren't named, such as most elements' outer s, or in no orbital, as between the atoms. Most metals' empty p shells aren't projected on, so their neighbours' counts and shares take in part of that weight.", "The remaining notes are on the crystal's structure and ground state.", "Without a U, the gap in r²SCAN+rVV10 of a compound with moments on an open d shell can be several times too narrow.", "r²SCAN+rVV10 can choose the wrong magnetic order, or give one to a crystal that really has none."], "caution": "The crystal's structure or ground state is in some doubt; see the notes after the results.", "structure": {"cell": {"a": 7.427, "b": 7.403, "c": 10.11, "alpha": 103.79, "beta": 93.61, "gamma": 116.92}, "sites": [["N", "2i", 0.1183, 0.8514, 0.6105], ["N", "2i", 0.1214, 0.3291, 0.6023], ["N", "2i", 0.436, 0.8714, 0.6287], ["H", "2i", 0.0392, 0.4745, 0.7712], ["H", "2i", 0.1091, -0.001, 0.2488], ["H", "2i", 0.1341, 0.8651, 0.7836], ["H", "2i", 0.1486, 0.8356, 0.1392], ["H", "2i", 0.2378, 0.8397, 0.9186], ["H", "2i", 0.2785, 0.3974, 0.0719], ["H", "2i", 0.3069, 0.6365, 0.359], ["H", "2i", 0.3339, 0.2512, 0.6835], ["H", "2i", 0.3332, 0.4801, 0.7883], ["H", "2i", 0.386, 0.2628, 0.0238], ["H", "2i", 0.4451, 0.4931, 0.6383], ["H", "2i", 0.4779, 0.9777, 0.7248], ["H", "2i", 0.4546, 0.1583, 0.4109], ["Ni", "1a", 0, 0, 0], ["C", "2i", 0.0128, 0.6183, 0.3372], ["C", "2i", 0.0691, 0.2131, 0.4628], ["C", "2i", 0.2012, 0.6788, 0.4092], ["C", "2i", 0.2529, 0.8022, 0.5502], ["C", "2i", 0.3218, 0.3922, 0.6825], ["O", "2i", 0.0504, 0.8881, 0.1571], ["O", "2i", 0.1161, 0.8382, 0.8754], ["O", "2i", 0.1993, 0.1729, 0.4094], ["O", "2i", 0.2817, 0.2686, 0.0767], ["Cl", "2i", 0.3677, 0.732, 0.0742]], "relaxed_in": "r²SCAN+rVV10", "starting_structure": "a measured one from the Crystallography Open Database"}, "values": {"filled_shells": {"N 2p": {"electrons_per_atom": 3.5, "centre_eV": -5.0, "lower_mark_eV": -9.7, "upper_mark_eV": -1.0}, "H 1s": {"electrons_per_atom": 0.5, "centre_eV": -6.73, "lower_mark_eV": -9.1, "upper_mark_eV": -3.7}, "Ni 3d": {"electrons_per_atom": 8.2, "centre_eV": -0.98, "lower_mark_eV": -4.4, "upper_mark_eV": -0.1}, "C 2p": {"electrons_per_atom": 2.4, "centre_eV": -5.72, "lower_mark_eV": -9.1, "upper_mark_eV": -2.2}, "O 2p": {"electrons_per_atom": 4.9, "centre_eV": -4.58, "lower_mark_eV": -8.3, "upper_mark_eV": -1.6}, "Cl 3p": {"electrons_per_atom": 5.7, "centre_eV": -1.68, "lower_mark_eV": -2.4, "upper_mark_eV": -1.5}}, "shares_within_0.3_eV_of_the_valence_band_top_percent": {"Ni 3d": 79, "O 2p": 16, "C 2p": 1, "Cl 3p": 1, "N 2p": 1, "the rest": 1}, "shares_within_0.3_eV_of_the_conduction_band_bottom_percent": {"C 2p": 61, "N 2p": 24, "Ni 3d": 5, "H 1s": 2, "O 2p": 1, "the rest": 6}, "shares_of_the_highest_filled_state_percent": {"Ni 3d": 88, "O 2p": 9, "Cl 3p": 1, "the rest": 1}, "shares_of_the_lowest_empty_state_percent": {"C 2p": 53, "N 2p": 20, "Ni 3d": 18, "H 1s": 2, "O 2p": 1, "the rest": 6}, "other_spins_edge_below_the_valence_band_top_eV": 0.23, "other_spins_edge_above_the_conduction_band_bottom_eV": 0.06, "top_and_bottom_have_opposite_spins": false}, "ground_state": {"method": "r²SCAN+rVV10", "program": "our DFT code", "energy_above_hull_meV_per_atom": 104, "magnetic_order": "ferromagnetic", "kind_of_order_is_decided_in_this_method": false}, "notes_on_the_results": {"notes": ["The remaining notes are on the crystal's structure and ground state.", "Its volume ends 6% smaller than in the measured structure from which it began. The calculation leaves out thermal and zero-point expansion.", "The magnetic order is undecided, since the lowest states are too close to rank with confidence. The spins lie 7.4 Å or more apart and hardly couple, so they would be paramagnetic at all but the lowest temperatures."]}, "run_times": {"this_property": ["Our DFT code, r²SCAN+rVV10 single point with density of states (53 atoms, 48 k-points, 486-point k-mesh for the density of states, spin-polarised): 6.2 min on 16 vCPUs (AMD EPYC)."]}}